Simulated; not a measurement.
{"formula": "Co2MnGa", "space_group": "Fm-3m", "property": "lattice thermal conductivity", "of": {"temperature_K": 300}, "method": {"name": "the phonons' Boltzmann equation with three-phonon, four-phonon and isotope scattering but none by electrons or spins, and wave-like tunnelling between branches, on forces from r²SCAN", "program": "The DFT code, phono3py 4.13 and FourPhonon 1.3, with our own scripts for the force constants", "known_error": "In our test on six metals, against the lattice's part in published calculations that have the electrons' scattering, three came within 15% and three were about 2 to 4 times too high, and four carbides and nitrides that we checked for their high values were 4 to 9 times too high."}, "notes": ["The crystal is taken as perfectly ordered, and any mixing of its elements on one kind of site, as in a solid solution, would usually lower the conductivity, and greatly if their masses differ widely.", "The conductivity is a mean over directions, for the perfect lattice as it is at 0 K, whether or not that survives to this temperature.", "The force constants were fitted to the forces in 72 randomly displaced supercells, without the long-range forces of Born charges, which need a gap.", "The forces are those of its ferromagnetic order at 0 K. Heat that the spins carry is left out, and so is their scattering of phonons.", "In r²SCAN the crystal has no gap, or one of under 0.1 eV. Heat that electrons carry, which is most of a good metal's, is left out, and so is their scattering of phonons. In our test, InAs, InSb and black phosphorus, whose calculated gaps are under 0.1 eV, came within 13% of their measured conductivities. Cu, TiC and θ-TaN came within 15% of the lattice's part in published calculations that have that scattering, but W was 4 times as high. Al was about 2 to 3.5 times as high as published even without it.", "The strongest bonds set the cubic forces' share, which says little of a loosely held atom.", "The carriers' medians are weighted by the heat that each mode carries, and that of the free path needn't be the product of the other two. These medians follow whichever modes still carry the heat, so more scattering can raise them.", "Branches are counted from the lowest at each wavevector.", "The phonons' mesh has 3,375 wavevectors, and a listed mode's share of the heat is that of all its equivalent wavevectors together. The modes nearest Γ also stand for the longer waves that the mesh misses, so their shares, and those of the lowest frequencies, depend on the mesh.", "Tunnelling between branches is in the conductivity, and is left out of the shares of the heat and of the medians. Tunnelling isn't calculated again for any figure in grains, with one isotope or without four-phonon scattering.", "The grains' walls are taken to scatter every phonon.", "The heat capacity and the diffusivity too are the vibrations' alone.", "The supercells' electrons are smeared by 0.2 eV, which weakens any anomaly that comes from the Fermi surface.", "Wavevectors q are in the reciprocal axes of the conventional cell.", "The remaining notes are on the crystal's structure and ground state.", "r²SCAN can give a metal moments that are too large, or that the real one lacks, and can choose the wrong order."], "values": {"conductivity_W_per_m_K": 33, "isotopically_pure_conductivity_W_per_m_K": 34, "conductivity_in_100_nm_grains_W_per_m_K": 24, "lattice_thermal_diffusivity_mm2_per_s": 10, "isochoric_heat_capacity_MJ_per_m3_K": 3.3, "heat_carriers": {"median_free_path_nm": 32, "median_speed_km_per_s": 2.8, "median_lifetime_ps": 11, "percent_of_heat_capacity_that_carries_half_the_heat": 7.8}, "frequency_below_which_heat_is_carried_cm-1": {"50%": 165, "90%": 233}, "percent_of_heat_by_frequency_cm-1": {"0 to 25": 2, "25 to 50": 7, "50 to 75": 6, "75 to 100": 8, "100 to 125": 12, "125 to 150": 9, "150 to 175": 10, "175 to 200": 18, "200 to 225": 14, "225 to 250": 8, "over 250": 4}, "percent_of_heat_by_branch": {"1": 19, "2": 13, "3": 20, "4": 11, "5": 16, "6": 9, "7 to 12": 13}, "modes_that_carry_the_most_heat": [{"branch": 3, "at": "q = (2/15, 0, 0)", "equivalent_wavevectors": 6, "frequency_cm-1": 42, "speed_km_per_s": 5.4, "lifetime_ps": 74, "percent_of_heat": 1.8}, {"branch": 3, "at": "q = (1/15, 1/15, 1/15)", "equivalent_wavevectors": 8, "frequency_cm-1": 45, "speed_km_per_s": 6.6, "lifetime_ps": 30, "percent_of_heat": 1.5}, {"branch": 3, "at": "q = (1/5, 1/15, 1/15)", "equivalent_wavevectors": 24, "frequency_cm-1": 79, "speed_km_per_s": 6.1, "lifetime_ps": 14, "percent_of_heat": 1.4}, {"branch": 3, "at": "q = (1/3, 1/5, 1/15)", "equivalent_wavevectors": 48, "frequency_cm-1": 138, "speed_km_per_s": 5.2, "lifetime_ps": 11, "percent_of_heat": 1.3}, {"branch": 1, "at": "q = (1/15, 1/15, 1/15)", "equivalent_wavevectors": 8, "frequency_cm-1": 21, "speed_km_per_s": 3.1, "lifetime_ps": 94, "percent_of_heat": 1.1}, {"branch": 2, "at": "q = (1/15, 1/15, 1/15)", "equivalent_wavevectors": 8, "frequency_cm-1": 21, "speed_km_per_s": 3.1, "lifetime_ps": 94, "percent_of_heat": 1.1}, {"branch": 5, "at": "q = (7/15, 1/3, 1/15)", "equivalent_wavevectors": 48, "frequency_cm-1": 193, "speed_km_per_s": 4.1, "lifetime_ps": 14, "percent_of_heat": 1.1}, {"branch": 1, "at": "q = (1/5, 1/15, 1/15)", "equivalent_wavevectors": 24, "frequency_cm-1": 42, "speed_km_per_s": 3.9, "lifetime_ps": 26, "percent_of_heat": 1.0}], "heat_capacity_weighted_anharmonic_linewidth_percent_of_frequency": 0.41, "cubic_forces_at_classical_thermal_displacements_percent_of_harmonic": 14, "four_phonon_percent_of_heat_carrying_phonons_scattering": 13, "tunnelling_percent_of_conductivity": 2}, "structure": {"cell": {"a": 5.677}, "sites": [["Co", "8c", 0.25, 0.25, 0.25], ["Mn", "4a", 0, 0, 0], ["Ga", "4b", 0.5, 0.5, 0.5]], "relaxed_in": "r²SCAN", "starting_structure": "a calculated one from the Materials Project"}, "ground_state": {"method": "r²SCAN", "program": "dft", "energy_above_hull_meV_per_atom": 0, "magnetic_order": "ferromagnetic"}, "notes_on_the_results": {"notes": ["The conductivity would be 18% higher without four-phonon scattering, and 7% lower in the relaxation-time approximation.", "Our own correction for the longest sound waves, which phono3py's mesh samples poorly, gives 3% of the conductivity.", "A separate calculation of its harmonic spectrum, by frozen waves, found no imaginary mode at its own wavevectors."]}, "run_times": {"this_property": ["Drawing of randomly displaced supercells: 1 s on 4 vCPUs (AMD EPYC).", "r²SCAN single point, 76 runs (spin-polarised): from 40 s (16 atoms, 100 k-points) to 7.2 min (32 atoms, 120 k-points) on 16 vCPUs, summing to 3.2 h.", "phono3py and FourPhonon, phonon Boltzmann transport with three-phonon scattering and randomly sampled four-phonon processes, after a fit of force constants to given forces (4 atoms, 3,375 three-phonon q-points): 1.8 min on 16 vCPUs (AMD EPYC).", "Together these used 52 vCPU-hours."]}}